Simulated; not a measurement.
{"formula": "C10H10O4", "space_group": "P2_1/c", "property": "electric field gradients and quadrupole couplings", "method": {"name": "r²SCAN+rVV10", "program": "dft", "known_error": "In our tests on 74 crystals, 83 quadrupole couplings of various elements lay typically 10% from the measured ones, and within 25% four times in five, though small ones can be far off."}, "notes": ["The gradients are for atoms at rest. Vzz is the tensor's principal value of largest size. A coupling is the size of eQVzz/h, for the isotope's tabulated quadrupole moment Q (Stone, IAEA, INDC(NDS)-0833, 2021). A site's number counts its element's sites in the structure's order.", "Our tests had no ²H. Where water or a CH₃, NH₃ or NH₄ group turns, a measured coupling is an average, and can be far smaller.", "The remaining notes are on the crystal's structure and ground state.", "In a crystal of molecules, the gap in r²SCAN+rVV10 was typically 35 to 45% narrower than by G₀W₀ in our tests."], "caution": "The crystal's structure or ground state is in some doubt; see the notes after the results.", "structure": {"cell": {"a": 7.191, "b": 5.548, "c": 11.489, "beta": 101.86}, "sites": [["C", "4e", 0.0469, 0.2172, 0.4518], ["C", "4e", 0.0765, 0.5549, 0.116], ["C", "4e", 0.1243, 0.1618, 0.5699], ["C", "4e", 0.3124, 0.7423, 0.259], ["C", "4e", 0.3795, 0.7188, 0.8889], ["H", "4e", 0.0814, 0.116, 0.9121], ["H", "4e", 0.2203, 0.215, 0.1257], ["H", "4e", 0.2644, 0.7237, 0.9371], ["H", "4e", 0.4786, 0.6358, 0.422], ["H", "4e", 0.4556, 0.5483, 0.9026], ["O", "4e", 0.1501, 0.6074, 0.2354], ["O", "4e", 0.3885, 0.6844, 0.6815]], "relaxed_in": "r²SCAN+rVV10", "starting_structure": "a measured one from the Crystallography Open Database"}, "values": {"sites": {"C1": {"Vzz_1e21_V_per_m2": 2.65, "asymmetry": 0.1}, "C2": {"Vzz_1e21_V_per_m2": -3.54, "asymmetry": 0.71}, "C3": {"Vzz_1e21_V_per_m2": 2.64, "asymmetry": 0.08}, "C4": {"Vzz_1e21_V_per_m2": -4.19, "asymmetry": 0.77}, "C5": {"Vzz_1e21_V_per_m2": 1.22, "asymmetry": 0.39}, "H1": {"Vzz_1e21_V_per_m2": 2.84, "asymmetry": 0.06, "isotope": "2H", "quadrupole_coupling_size_MHz": 0.196, "highest_NQR_line_MHz": 0.15}, "H2": {"Vzz_1e21_V_per_m2": 2.83, "asymmetry": 0.05, "isotope": "2H", "quadrupole_coupling_size_MHz": 0.196, "highest_NQR_line_MHz": 0.149}, "H3": {"Vzz_1e21_V_per_m2": 2.82, "asymmetry": 0.03, "isotope": "2H", "quadrupole_coupling_size_MHz": 0.195, "highest_NQR_line_MHz": 0.148}, "H4": {"Vzz_1e21_V_per_m2": 2.78, "asymmetry": 0.01, "isotope": "2H", "quadrupole_coupling_size_MHz": 0.192, "highest_NQR_line_MHz": 0.145}, "H5": {"Vzz_1e21_V_per_m2": 2.78, "asymmetry": 0.04, "isotope": "2H", "quadrupole_coupling_size_MHz": 0.192, "highest_NQR_line_MHz": 0.146}, "O1": {"Vzz_1e21_V_per_m2": 16.0, "asymmetry": 0.52, "Vzz_axis": "at 34° to its shortest bond (to C)", "isotope": "17O", "quadrupole_coupling_size_MHz": 9.91, "highest_NQR_line_MHz": 2.84}, "O2": {"Vzz_1e21_V_per_m2": -14.9, "asymmetry": 0.04, "Vzz_axis": "at 88° to its shortest bond (to C)", "isotope": "17O", "quadrupole_coupling_size_MHz": 9.19, "highest_NQR_line_MHz": 2.76}}}, "ground_state": {"method": "r²SCAN+rVV10", "program": "dft", "energy_above_hull_meV_per_atom": 206, "magnetic_order": "none"}, "notes_on_the_results": {"notes": ["By Löwdin's projections, O1's p orbital along the axis of Vzz holds 1.27 electrons, and the two across it 1.71 each on average; O2's p orbital along the axis of Vzz holds 1.81 electrons, and the two across it 1.48 each on average. These counts move charge from anions to cations, so they compare only between sites with like neighbours, and to about 0.03 electron. In our tests such counts followed large changes of a gradient, but not always those of about 10%.", "The remaining notes are on the crystal's structure and ground state.", "Its volume ends 9% smaller and its cell's a ends 7% shorter than in the measured structure from which it began. The calculation leaves out thermal and zero-point expansion."]}, "run_times": {"this_property": ["r²SCAN+rVV10 single point with electric field gradients (48 atoms, 96 k-points): 13 s on 16 vCPUs (AMD EPYC).", "r²SCAN+rVV10 single point (48 atoms, 96 k-points): 23 s on 16 vCPUs (AMD EPYC).", "Together these used 9.6 vCPU-minutes."]}}